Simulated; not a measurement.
{"formula": "Y1.5Sc0.5Si2O7", "space_group": "C2/m", "property": "random alloy", "of": {"alloy": "(Y1-xScx)2Si2O7", "x": 0.25}, "method": {"name": "r²SCAN on a special quasirandom cell of 110 atoms, at 0 K and without the entropy of mixing; the gap is HSE06's without spin–orbit coupling, self-consistent on one k-point, plus what a dense mesh adds in the end members, and with degenerate band edges averaged", "program": "The DFT code, and icet 4.0 for the arrangement"}, "notes": ["In our tests two codes' mixing energies differed by up to 1.3 meV per atom, which here would be 0.04 eV in the interaction parameter.", "The distances are means over each shared site's 6 nearest atoms.", "Our list of phases has no other structure of this formula, so none was compared.", "Coordinates of k are in the reciprocal axes of the conventional cell."], "caution": "Some of these results are doubtful; see the notes after them.", "structure": {"cell": {"a": 6.799, "b": 8.851, "c": 4.717, "beta": 101.97}, "sites": [[{"Y": 0.75, "Sc": 0.25}, "4g", 0, 0.3069, 0], ["Si", "4i", 0.2193, 0, 0.4123], ["O", "2c", 0, 0, 0.5], ["O", "4i", 0.3824, 0, 0.7164], ["O", "8j", 0.2361, 0.151, 0.2208]], "relaxed_in": "r²SCAN", "starting_structure": "one between the relaxed Y2Si2O7 and Sc2Si2O7, both begun in the structure of Y2Si2O7, which is a measured one from the Crystallography Open Database"}, "values": {"band_gap_eV": 6.53, "band_gap_with_spin_orbit_eV": 6.53, "gap_type": null, "bowing_at_this_x_eV": null, "end_members_gaps_in_this_structure_eV": {"Y2Si2O7": 6.6, "Sc2Si2O7": 6.39}, "mixing_energy_meV_per_atom": 6.0, "interaction_parameter_eV_per_shared_site": 0.175, "formation_energy_eV_per_atom": -3.483, "density_g_per_cm3": 3.87, "volume_Å3_per_atom": 12.62, "volume_above_vegards_law_percent": -0.1, "mean_nearest_neighbour_distances_Å": {"Y–O": 2.27, "Sc–O": 2.15}}, "ground_state": {"method": "r²SCAN", "program": "dft", "energy_above_hull_meV_per_atom": 6}, "notes_on_the_results": {"notes": ["The conduction bottom has only 46% of its weight at zone-boundary point k = (0, 1, 0), unlike an end member's, so the gap counts as neither direct nor indirect. It may be narrower in a larger cell.", "The bowing has no value, since a band edge is unlike the end members'. Taken as they stand, the gaps would give 1.78 eV.", "That figure is of the gap from Γ to zone-boundary point k = (0, 1, 0), which is 7.03 eV in Y2Si2O7 and 6.39 in Sc2Si2O7.", "The structure is the supercell's average, in Y2Si2O7's symmetry, and the atoms lie up to 0.22 Å from its sites. A learned potential took the relaxation's first steps, and DFT finished it.", "The formation energy is relative to hcp Sc (ferromagnetic in r²SCAN, unlike the real metal; the moments lower it by about 40 meV per atom), hcp Y (ferromagnetic in r²SCAN, unlike the real metal; the moments lower it by about 40 meV per atom), diamond Si and O₂ molecules."], "on_the_method": {"known_error": "In our tests on 19 crystals other than halides to which it gave over 6 eV, HSE06 missed the measured gap, mostly an edge of absorption, by 0.65 eV on average, and was usually too narrow."}}, "run_times": {"this_property": ["r²SCAN single point, 6 runs (11 atoms): from 7 s (80 k-points) to 16 s (288 k-points) on 4 vCPUs (AMD EPYC), summing to 65 s.", "r²SCAN relaxation, 2 runs (11 atoms, 4 steps): 5 s (75 k-points) and 13 s (80 k-points) on 4 vCPUs (AMD EPYC).", "r²SCAN relaxation (110 atoms, 2×2×2 k-mesh, 4 steps): 54 s on 16 vCPUs (AMD EPYC).", "r²SCAN single point with band energies, 3 runs: from 4 s (11 atoms, 75 k-points, bands at 129 k-points) to 20 s (110 atoms, 1 k-point, bands at 5 k-points) on 16 vCPUs (AMD EPYC), summing to 31 s.", "r²SCAN single point with band energies, 4 runs (11 atoms): from 5 s (75 k-points, bands at 5 k-points) to 7 s (80 k-points, bands at 11 k-points) on 4 vCPUs (AMD EPYC), summing to 22 s.", "The learned potential PET-MAD, first guess at the structure, which DFT may not use (11 atoms): 12 s on 4 vCPUs (AMD EPYC).", "The learned potential PET-MAD, relaxations of the shaken end members, with the choice of their supercell (110 atoms): 77 s on 4 vCPUs (AMD EPYC).", "HSE06 single point with band energies, 4 runs (11 atoms, bands at 4 k-points): from 12 s (36 k-points) to 19 s (10 k-points) on 16 vCPUs (AMD EPYC), summing to 58 s.", "icet and the learned potential PET-MAD, search for a special quasirandom structure, and its relaxation to start DFT from (110 atoms): 2.0 min on 4 vCPUs (AMD EPYC).", "r²SCAN+SOC single point with band energies, 2 runs (11 atoms, 10 k-points, bands at 4 k-points): 8 s each on 4 vCPUs (AMD EPYC).", "HSE06 single point with unfolded bands (110 atoms, 1 k-point, bands at 4 k-points): 20 min on 16 vCPUs (AMD EPYC).", "Together these used 6.3 vCPU-hours.", "Its runs, timed or not, include those on its pure end members."]}}